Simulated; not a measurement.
{"formula": "MnSiO3", "space_group": "P2_1/c", "property": "the thermal expansion, the Grüneisen parameter, and the volume and bulk modulus when warm", "method": {"name": "quasi-harmonic phonons, starting from the crystal as relaxed in r²SCAN+U (U = 1.7 eV on Mn)", "program": "The DFT code; the learned potential PET-OMat", "settings": {"functional": "r2SCAN+U", "axes": false}, "run_in": "r²SCAN+U", "by_quantity": ["bulk modulus: r²SCAN+U, Reuss's bound at 300 K", "Grüneisen parameter: r²SCAN+U, quasi-harmonic to first order, at 300 K", "heat capacity: r²SCAN+U, quasi-harmonic to first order, at constant pressure, with the electrons' part, if any, at 300 K", "linear thermal expansion: r²SCAN+U, quasi-harmonic to first order, at 300 K; a mean over directions", "mean linear thermal expansion: r²SCAN+U, quasi-harmonic to first order; a mean over directions"], "in_general": "Phonons at a few wavevectors are calculated with the crystal pulled and pushed, after relaxing it in the chosen functional. Grüneisen's relation gives the expansion, at the volume of 0 K. Further anharmonicity and magnetic disorder are left out. For 50 simple crystals at 300 K, PBEsol and r²SCAN were typically 5–10% off measurement, and one time in ten a quarter off (Adachi, 2009; Corruccini and Gniewek, 1961; others). The DFT code gives the forces and stresses. Our own scripts take the compliance and the phonons by finite differences, and sum over the modes. Learned potentials, on structures that they relaxed, usually guide the choice of wavevectors and swelling.", "caveats": ["Learned potentials only chose its wavevectors and screened its stability.", "This first-order formula was chosen here over the full quasi-harmonic one because it matched measured expansions better, and this crystal may have been among those compared."]}, "structure": {"cell": {"a": 9.616, "b": 9.234, "c": 5.318, "beta": 102.89}, "sites": [["Mn", "4e", 0.2481, 0.0122, 0.4797], ["Mn", "4e", 0.249, 0.649, 0.4836], ["Si", "4e", 0.0505, 0.1653, 0.8004], ["Si", "4e", 0.4552, 0.1628, 0.2414], ["O", "4e", 0.1013, 0.213, 0.1081], ["O", "4e", 0.1225, 0.6593, 0.77], ["O", "4e", 0.1297, 0.0182, 0.7548], ["O", "4e", 0.3722, 0.6615, 0.1945], ["O", "4e", 0.3801, 0.0071, 0.2187], ["O", "4e", 0.3968, 0.2404, 0.4792]], "relaxed_in": "r²SCAN+U (U = 1.7 eV on Mn)", "starting_structure": "a measured one from the Crystallography Open Database"}, "values": {"mean_linear_thermal_expansion_at_300_K_by_r²SCAN+U_in_10⁻⁶/K": 8.9, "mean_linear_thermal_expansion_from_300_to_1000_K_by_r²SCAN+U_in_10⁻⁶/K": 10.1, "mean_Grüneisen_parameter_at_300_K_by_r²SCAN+U": 0.74, "thermal_pressure_coefficient_at_300_K_by_r²SCAN+U_in_MPa/K": 1.82, "Reuss_bulk_modulus_at_300_K_by_r²SCAN+U_in_GPa": "66.5 (and 69.4 at 0 K without vibrations)", "heat_capacity_at_constant_pressure_at_300_K_by_r²SCAN+U_in_J/(K·mol_of_atoms)": 17.2, "volume_at_300_K_with_vibrations_by_r²SCAN+U_in_Å³_per_atom": "11.65 (and 11.51 without them)", "mean_linear_thermal_expansion_at_300_K_in_the_full_quasi-harmonic_approximation_by_r²SCAN+U_in_10⁻⁶/K": 9.3, "share_of_the_positive_part_of_the_expansion_at_300_K_that_modes_with_a_negative_Grüneisen_parameter_cancel_by_r²SCAN+U_in_%": 4}, "notes_on_the_results": {"notes": ["Thermal expansion, quasi-harmonic to first order, in the DFT code with r²SCAN+U. The phonons are frozen waves at 2 special wavevectors, in supercells of up to 80 atoms, with the crystal pulled and pushed by up to 0.8%. As a check, a set that samples the zone more coarsely (one special wavevector, in a supercell of 80 atoms) gives a mean coefficient of 8.1 × 10⁻⁶/K and a mean Grüneisen parameter of 0.67. Both sets were chosen by the learned potential PET-OMat, which gives 20.4 × 10⁻⁶/K for the mean coefficient, on a structure that the potential relaxed and DFT didn't.", "At 300 K the mean linear coefficient is 8.9 × 10⁻⁶/K. The mean coefficient is 5.2 at 100 K, 7.8 at 200 K, 9.5 at 400 K, 9.9 at 500 K, 10.3 at 700 K, 10.5 at 1000 K and 10.6 at 1300 K, and averages 10.1 from 300 to 1000 K. The modes and the stiffness are kept as at 0 K, so a real crystal's coefficient usually rises further when hot.", "At 300 K the coefficient is the mean Grüneisen parameter, 0.74, times the heat capacity, 2.45 J/(K cm³), over three times the bulk modulus, 67.8 GPa by Reuss's bound, all at the volume that zero-point motion gives at 0 K. The first two multiply to the thermal pressure coefficient, by which the pressure rises at fixed volume: 1.82 MPa/K. The full quasi-harmonic approximation, which lets the crystal soften as it swells and here, as a simplification, takes each frequency as a straight line in the strain, gives 9.3 × 10⁻⁶/K, and in insulators tends to overshoot.", "The lowest third of the modes, at 159 cm⁻¹ on average and with 49% of their kinetic energy on Mn, have a Grüneisen parameter of 1.19, and add 6.6 × 10⁻⁶/K to the mean coefficient. For the middle third (373 cm⁻¹, 74% on O) those are 0.41 and 1.8, and for the highest (821 cm⁻¹, 66% on O) 0.26 and 0.5. In the coarser set of wavevectors the parameters differ from these by up to 0.14, and the frequencies by up to 4%. Modes with a negative Grüneisen parameter cancel 4% of what the rest adds. In the coarser set that share is 3%.", "Zero-point motion changes the static crystal's volume by +0.68%, and warming to 300 K by a further +0.52%, which makes 11.65 Å³ per atom. That takes the bulk modulus from the static crystal's 69.4 GPa to 66.5. The heat capacity at 300 K is 17.1 J/(K·mol of atoms) at constant volume, and 17.2 at constant pressure.", "The calculated modes' frequencies follow, in cm⁻¹ at the volume of 0 K, with each one's Grüneisen parameter under an even pressure in brackets. At q = (1/2, 0, 0), which stands for 50.0% of the zone: 54 (2.54), 57 (0.80), 60 (1.49), 61 (2.37), 86 (4.46), 91 (2.89), 100 (0.17), 101 (3.70), 101 (1.13), 103 (1.72), 112 (0.87), 114 (1.43), 117 (1.42), 119 (2.08), 119 (1.37), 130 (0.28), 132 (−0.10), 133 (0.57), 136 (2.53), 140 (0.76), 143 (0.57), 146 (1.42), 154 (1.58), 157 (1.43), 161 (0.64), 169 (1.05), 191 (0.43), 191 (1.12), 192 (1.24), 198 (0.40), 210 (0.30), 214 (0.17), 216 (2.13), 223 (0.73), 226 (1.94), 232 (0.49), 235 (1.38), 241 (2.27), 244 (1.05), 254 (2.41), 256 (0.61), 264 (0.85), 270 (1.29), 275 (1.51), 278 (0.58), 282 (0.39), 283 (0.72), 292 (1.01), 295 (0.03), 306 (0.65), 320 (0.59), 322 (0.76), 323 (0.60), 337 (1.05), 338 (0.58), 340 (0.80), 345 (0.74), 359 (0.69), 359 (1.12), 362 (0.75), 377 (0.17), 381 (0.24), 392 (−0.40), 396 (−0.46), 399 (−0.38), 403 (0.35), 414 (−0.16), 419 (−0.21), 439 (0.05), 439 (−0.07), 449 (0.06), 449 (0.09), 464 (−0.21), 466 (0.21), 468 (0.37), 474 (0.25), 485 (0.02), 491 (−0.24), 494 (0.27), 494 (0.37), 499 (0.11), 507 (0.21), 509 (0.12), 511 (0.78), 518 (−0.13), 533 (0.15), 534 (0.36), 546 (0.63), 623 (0.36), 624 (0.42), 643 (0.48), 644 (0.49), 725 (−0.06), 728 (−0.23), 734 (−0.04), 741 (−0.15), 865 (0.77), 871 (0.71), 873 (0.73), 877 (0.66), 920 (−0.93), 921 (−0.95), 930 (0.57), 941 (0.61), 949 (0.15), 955 (0.14), 970 (0.79), 971 (0.56), 975 (−0.99), 976 (0.76), 978 (0.77), 980 (−0.41), 982 (0.57), 989 (0.57), 995 (0.68), 1015 (0.20), 1029 (0.17), 1052 (0.27), 1086 (0.67), 1093 (0.64). At q = (1/2, 0, 1/2), which stands for 50.0% of the zone: 2 × 82 (−0.77), 2 × 90 (0.63), 2 × 97 (0.78), 2 × 110 (1.30), 2 × 112 (1.99), 2 × 122 (0.07), 2 × 129 (0.69), 2 × 133 (2.98), 2 × 155 (0.06), 2 × 167 (1.00), 2 × 170 (0.84), 2 × 179 (1.04), 2 × 185 (0.49), 2 × 197 (1.03), 2 × 207 (1.66), 2 × 209 (1.63), 2 × 234 (1.88), 2 × 240 (1.18), 2 × 249 (0.53), 2 × 256 (0.84), 2 × 263 (0.28), 2 × 276 (0.36), 2 × 284 (0.68), 2 × 290 (0.62), 2 × 298 (0.53), 2 × 300 (1.07), 2 × 307 (0.98), 2 × 313 (0.79), 2 × 355 (0.08), 2 × 364 (0.17), 2 × 384 (0.25), 2 × 391 (0.65), 2 × 411 (0.49), 2 × 417 (0.19), 2 × 419 (0.36), 2 × 439 (0.02), 2 × 450 (−0.18), 2 × 464 (0.03), 2 × 481 (−0.07), 2 × 499 (−0.05), 2 × 524 (0.03), 2 × 531 (0.12), 2 × 540 (0.05), 2 × 554 (0.13), 2 × 645 (0.20), 2 × 655 (0.37), 2 × 676 (0.28), 2 × 683 (0.44), 2 × 884 (0.56), 2 × 887 (0.55), 2 × 908 (0.62), 2 × 914 (0.67), 2 × 970 (−0.10), 2 × 973 (0.40), 2 × 986 (0.53), 2 × 995 (−0.15), 2 × 1010 (−0.03), 2 × 1011 (0.54), 2 × 1034 (0.21), 2 × 1051 (0.10). Here q is in the reciprocal axes of the conventional cell.", "In DFT the crystal is stable at the wavevectors that were calculated, near the volume that zero-point motion gives it, and hasn't been tested elsewhere. It is stable throughout the zone in the learned potential PET-OMat, on a structure that the potential relaxed and DFT didn't. Left out are defects, melting and other changes of phase, and any anharmonicity beyond the modes' shift with strain. The spins keep their order at 0 K, so what its loss does to the volume, which makes Invar and other magnets shrink, is left out too."]}, "run_times": {"this_calculation": ["The learned potential PET-OMat, relaxation, and quasi-harmonic phonons in supercells (40-atom unit cell): 3.0 min on 16 vCPUs (AMD EPYC).", "r²SCAN+U single point, 252 runs (spin-polarised): from 20 s (40 atoms, 48 k-points) to 7.2 min (80 atoms, 3×3×3 k-mesh) on 16 vCPUs, summing to 6.4 h.", "Together these used 103 vCPU-hours."]}}